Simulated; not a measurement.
{"formula": "Cs2Cu2TiSe4", "space_group": "P4_2/mcm", "property": "lattice thermal conductivity", "of": {"temperature_K": 300}, "method": {"name": "the phonons' Boltzmann equation with three-phonon, four-phonon and isotope scattering, and wave-like tunnelling between branches, on forces from r²SCAN+rVV10", "program": "The DFT code, phono3py 4.13 and FourPhonon 1.3, with our own scripts for the force constants", "known_error": "In our test of r²SCAN near 300 K on 44 crystals that are bonded in three dimensions, it lay typically 13% above single crystals' measured values and 50% above polycrystals', and one in ten was off by a factor of 2."}, "notes": ["The conductivity is a mean over directions, for the perfect lattice as it is at 0 K, whether or not that survives to this temperature.", "The force constants were fitted to the forces in 66 randomly displaced supercells, with Born charges found by perturbation theory with r²SCAN.", "The strongest bonds set the cubic forces' share, which says little of a loosely held atom.", "The carriers' medians are weighted by the heat that each mode carries, and that of the free path needn't be the product of the other two. These medians follow whichever modes still carry the heat, so more scattering can raise them.", "Branches are counted from the lowest at each wavevector.", "The phonons' mesh has 405 wavevectors, and a listed mode's share of the heat is that of all its equivalent wavevectors together. The modes nearest Γ also stand for the longer waves that the mesh misses, so their shares, and those of the lowest frequencies, depend on the mesh.", "Tunnelling between branches is in the conductivity, and is left out of the shares of the heat and of the medians.", "Wavevectors q are in the reciprocal axes of the conventional cell.", "The remaining notes are on the crystal's structure and ground state.", "r²SCAN+rVV10 puts Cu's and Ag's filled d levels too high, so such a compound's gap is typically 0.6 to 1.1 eV too narrow, and can close."], "caution": "Some of these results are doubtful; see the notes after them.", "structure": {"cell": {"a": 5.815, "c": 14.292}, "sites": [["Cs", "4i", 0.2592, 0.2592, 0], ["Cu", "4e", 0, 0.5, 0.25], ["Ti", "2b", 0, 0, 0.25], ["Se", "8o", 0.242, 0.242, 0.3439]], "relaxed_in": "r²SCAN+rVV10", "starting_structure": "a measured one from the Crystallography Open Database"}, "values": {"conductivity_W_per_m_K": 1.9, "conductivity_by_axis_W_per_m_K": {"a": 2.1, "b": 2.1, "c": 1.4}, "isotopically_pure_conductivity_W_per_m_K": 1.9, "conductivity_in_100_nm_grains_W_per_m_K": 1.4, "conductivity_by_axis_within_one_100_nm_grain_W_per_m_K": {"a": 1.6, "b": 1.6, "c": 1.0}, "frequency_below_which_heat_is_carried_in_100_nm_grains_cm-1": {"50%": 44, "90%": 95}, "percent_of_heat_by_the_lowest_three_branches_in_100_nm_grains": 47, "lattice_thermal_diffusivity_mm2_per_s": 1.3, "isochoric_heat_capacity_MJ_per_m3_K": 1.47, "heat_carriers": {"median_free_path_nm": 22, "median_speed_km_per_s": 1.6, "median_lifetime_ps": 13, "percent_of_heat_capacity_that_carries_half_the_heat": 1.8}, "frequency_below_which_heat_is_carried_cm-1": {"50%": 39, "90%": 89}, "percent_of_heat_by_frequency_cm-1": {"0 to 20": 16, "20 to 40": 35, "40 to 60": 28, "60 to 80": 8, "80 to 100": 7, "100 to 120": 4, "over 120": 2}, "percent_of_heat_by_branch": {"1": 21, "2": 14, "3": 20, "4": 8, "5": 9, "6": 3, "7 to 54": 25}, "modes_that_carry_the_most_heat": [{"branch": 1, "at": "q = (1/9, 0, 0)", "equivalent_wavevectors": 4, "frequency_cm-1": 13, "speed_km_per_s": 1.9, "lifetime_ps": 120, "percent_of_heat": 4.2}, {"branch": 3, "at": "q = (0, 0, 1/5)", "equivalent_wavevectors": 2, "frequency_cm-1": 14, "speed_km_per_s": 3.0, "lifetime_ps": 100, "percent_of_heat": 3.1}, {"branch": 3, "at": "q = (1/9, 0, 0)", "equivalent_wavevectors": 4, "frequency_cm-1": 23, "speed_km_per_s": 3.5, "lifetime_ps": 25, "percent_of_heat": 3.0}, {"branch": 1, "at": "q = (1/9, 0, 1/5)", "equivalent_wavevectors": 8, "frequency_cm-1": 14, "speed_km_per_s": 1.8, "lifetime_ps": 50, "percent_of_heat": 2.6}, {"branch": 3, "at": "q = (1/9, 0, 1/5)", "equivalent_wavevectors": 8, "frequency_cm-1": 28, "speed_km_per_s": 3.3, "lifetime_ps": 14, "percent_of_heat": 2.4}, {"branch": 3, "at": "q = (1/9, 1/9, 1/5)", "equivalent_wavevectors": 8, "frequency_cm-1": 35, "speed_km_per_s": 2.9, "lifetime_ps": 19, "percent_of_heat": 2.3}, {"branch": 3, "at": "q = (1/9, 1/9, 0)", "equivalent_wavevectors": 4, "frequency_cm-1": 31, "speed_km_per_s": 3.2, "lifetime_ps": 26, "percent_of_heat": 2.0}, {"branch": 2, "at": "q = (1/9, 0, 1/5)", "equivalent_wavevectors": 8, "frequency_cm-1": 16, "speed_km_per_s": 2.0, "lifetime_ps": 31, "percent_of_heat": 1.9}], "heat_capacity_weighted_anharmonic_linewidth_percent_of_frequency": 2.2, "that_linewidth_without_four_phonon_scattering_percent": 1.2, "cubic_forces_at_classical_thermal_displacements_percent_of_harmonic": 22, "four_phonon_percent_of_heat_carrying_phonons_scattering": 13, "tunnelling_percent_of_conductivity": 6}, "ground_state": {"method": "r²SCAN+rVV10", "program": "dft", "energy_above_hull_meV_per_atom": 0, "magnetic_order": "none"}, "notes_on_the_results": {"notes": ["The conductivity would be 16% higher without four-phonon scattering, and unchanged in the relaxation-time approximation.", "Our own correction for the longest sound waves, which phono3py's mesh samples poorly, gives 10% of the conductivity.", "The grains' walls are taken to scatter every phonon. The conductivity in grains includes 0.11 W/(m K) of tunnelling, which was calculated again with the walls' scattering added to the modes' widths. The values by axis within one grain include tunnelling.", "Tunnelling isn't calculated again for the mean values without four-phonon scattering and with one isotope of each element, but is held at 0.11 W/(m K).", "By the fitted force constants, the lowest optical mode at Γ is 40 cm⁻¹, moving the atoms mostly perpendicular to c, with 57% of its kinetic energy on Se and 30% on Cu; and the lowest mode of the waves that double the cell, at Z, is 23 cm⁻¹, moving the atoms mostly perpendicular to c, with 42% of its kinetic energy on Se, 31% on Cs and 21% on Cu. Under 40 cm⁻¹ the fit can be off by tens of cm⁻¹, and can hide a weak instability. A mode can be low because its atoms are heavy, so these shares needn't show which atom is held most loosely.", "A separate calculation of its harmonic spectrum, by frozen waves, found no imaginary mode at its own wavevectors."]}, "run_times": {"this_property": ["Drawing of randomly displaced supercells: 1 s on 4 vCPUs (AMD EPYC).", "r²SCAN+rVV10 single point, 70 runs: from 17 s (54 atoms, 6 k-points) to 72 s (90 atoms, 8 k-points) on 16 vCPUs (AMD EPYC), summing to 40 min.", "r²SCAN DFPT permittivity and Born charges with their ground state (18 atoms, 32 k-points, further k-points of its own for the field's response): 49 s on 16 vCPUs (AMD EPYC).", "phono3py and FourPhonon, phonon Boltzmann transport with three-phonon scattering and randomly sampled four-phonon processes, after a fit of force constants to given forces (18 atoms, 405 three-phonon q-points): 3.0 min on 16 vCPUs (AMD EPYC).", "Together these used 12 vCPU-hours."]}}